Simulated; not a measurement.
{"material": "amorphous Si₅₁Al₃₈P₁₁ oxide", "nominal_atomic_percent": {"Al": 13.26, "O": 65.1, "P": 3.84, "Si": 17.8}, "how_its_cells_were_made": "The learned potential PET-MAD-S 1.6 cooled 6 melts of about 101 atoms (starting temperature 4100 to 4500 K) at 90 to 98 K/ps, with its pressure corrected to DFT's, to 45% of their starting temperature, and then to 300 K in a few ps. VASP, in r²SCAN+rVV10 without spin, then relaxed each glass's atoms and volume at 0 K. Springs kept the hot anions from pairing. So fast a quench leaves more disorder than a real glass has, and the composition may really crystallise or unmix.", "cell": "Number 3 of 6. One cell's values scatter about the glass's.", "atoms_in_the_cell": {"Al": 14, "O": 67, "P": 4, "Si": 18}, "structure": {"method": "A learned potential's quench, last relaxed in r²SCAN+rVV10 by our DFT code.", "cubic_cell_side_angstrom": 11.155, "positions_angstrom": {"Al": [[8.91, 1.82, 8.97], [2.73, 2.81, 1.85], [5.15, 1.3, 2.12], [9.79, 3.52, 4.88], [4.28, 0.01, 9.47], [6.82, 7.27, 10.67], [9.11, 6.08, 11.13], [1.06, 8.58, 7.25], [9.27, 4.99, 7.71], [6.15, 4.29, 6.27], [1.65, 4.43, 4.34], [7.33, 4.24, 9.23], [1.56, 11.01, 7.29], [10.91, 7.4, 4.21]], "O": [[6.05, 3.74, 4.62], [3.16, 7.22, 1.83], [0.31, 5.74, 4.34], [4.03, 1.58, 8.9], [3.71, 4.19, 9.19], [6.41, 7.94, 4.47], [1.61, 0.88, 4.44], [10.09, 4.74, 6.14], [2.82, 3.13, 4.64], [4.08, 1.15, 5.56], [2.32, 4.63, 2.59], [7.5, 4.5, 7.45], [3.31, 8.15, 10.42], [1.8, 4.97, 6.06], [9.12, 9.27, 8.14], [7.14, 8.22, 6.71], [1.51, 9.96, 8.71], [0.93, 8.73, 0.05], [1.9, 1.46, 6.86], [9.22, 7.66, 4.52], [8.15, 1.15, 10.39], [0.06, 10.09, 6.76], [4.72, 5.48, 3.05], [2.47, 3.1, 0.16], [3.88, 5.18, 0.51], [6.03, 6.02, 5.99], [5.52, 7.58, 0.56], [9.08, 3.61, 9.06], [6.79, 4.08, 2.09], [1.7, 5.41, 10.18], [4.55, 2.93, 2.48], [1.47, 10.46, 1.79], [10.05, 9.71, 1.21], [2.51, 9.53, 6.46], [0.37, 7.41, 6.09], [0.08, 5.54, 7.96], [6.51, 1.2, 1.07], [10.1, 0.67, 8.37], [0.35, 8.23, 2.8], [6.97, 8.15, 9.22], [10.39, 0.9, 3.49], [5.45, 0.27, 3.43], [7.91, 8.98, 2.66], [1.2, 2.1, 2.32], [7.54, 5.66, 10.3], [10.5, 6.46, 10.26], [8.89, 6.68, 7.97], [8.83, 4.14, 3.69], [4.0, 9.58, 1.43], [3.51, 1.0, 1.51], [8.94, 2.3, 5.78], [7.62, 10.2, 0.4], [8.77, 11.0, 6.21], [6.77, 1.1, 5.46], [4.3, 9.94, 8.24], [6.07, 3.17, 9.6], [5.21, 10.13, 5.75], [5.87, 11.11, 10.18], [5.02, 3.36, 7.15], [1.31, 7.66, 8.82], [4.64, 7.91, 6.41], [7.65, 1.5, 7.74], [8.38, 7.72, 0.4], [2.85, 10.63, 10.59], [0.26, 3.03, 4.38], [9.22, 4.98, 1.25], [7.66, 6.35, 2.85]], "P": [[7.03, 0.39, 11.06], [6.06, 7.5, 5.9], [0.5, 1.62, 3.58], [8.02, 1.21, 6.29]], "Si": [[2.92, 4.42, 10.56], [8.55, 9.16, 1.2], [4.15, 9.45, 6.75], [0.62, 6.22, 9.35], [0.41, 9.23, 1.54], [8.18, 4.85, 2.45], [5.36, 0.39, 5.0], [7.87, 7.71, 3.66], [2.9, 10.72, 1.09], [8.06, 8.02, 8.08], [0.38, 5.68, 6.21], [2.62, 1.79, 5.44], [1.98, 9.01, 9.99], [3.49, 5.65, 2.01], [4.72, 3.01, 8.69], [4.03, 8.1, 0.75], [9.79, 10.55, 7.44], [5.56, 4.09, 3.15]]}}, "density": {"method": "The volume that VASP's r²SCAN+rVV10 gave after the learned potential's quench.", "known_error": "It was 4% from the measured density (root mean square) in 45 oxide glasses and dense films.", "g_per_cm3": 2.49}, "thermal_conductivity": {"method": "Calculated by the harmonic theory of Allen and Feldman, in r²SCAN+rVV10 without spin, by our plane-wave PAW DFT code. That relaxed the cell's atoms again at its volume, to 0.003 eV/Å, and found its force constants by perturbation theory, at 500 eV and Γ. They were interpolated to 4×4×4 wavevectors, with the long-ranged forces of the Born charges. A mode's diffusivity sums its couplings to the others by the heat flux, and we gave that sum's delta function a Gaussian's standard deviation of 1.5 meV, which is four spacings of the lower half of the modes. The modes have Bose–Einstein statistics, and the structure is frozen at every temperature. Anharmonicity, the long free paths of sound waves, any electrons' heat and a film's interfaces are left out.", "known_error": "It usually reads low, and it failed its check on films. For about 55 bulk oxide glasses at room temperature, it gave a median 0.8 of the measured value, and 0.65 to 1.1 for eight in ten. About a quarter of those were measured as diffusivities, which we multiplied by our own heat capacities. For 19 oxide and nitride films the median was 0.8 too, but that range was 0.5 to 1.6, and it predicted the changes between one laboratory's films no better than assuming none. In–Zn and In–Ga–Zn oxides read 0.45 to 0.75, and no oxide of Hf or Zr could be checked. Other temperatures are nearly unchecked, and the cold values can be much lower still, as Si₃N₄'s was at 100 K.", "at_300_k_w_per_m_k": 0.917, "along_x_y_and_z_at_300_k_w_per_m_k": [0.92, 0.896, 0.936], "by_temperature_w_per_m_k": {"100 K": 0.442, "150 K": 0.623, "200 K": 0.752, "250 K": 0.847, "300 K": 0.917, "400 K": 1.01, "500 K": 1.07, "600 K": 1.11}}, "dielectric_response": {"method": "Perturbation theory in r²SCAN+rVV10 by our DFT code, on a shifted 2×2×2 mesh, with the ions' part from the harmonic modes at Γ. One soft mode can dominate that part in a cell.", "known_error": "These weren't themselves checked against measurements. In 356 oxide cells both constants were a median 2% above those of a method in VASP, whose static constant erred by about 25% against measured oxides. That one was 1.6 to 1.8 times too high for five of nine films with much La or Zr, and only 0.4 to 0.6 of the four highest measured constants, those of Nb₂O₅, SrTa₂O₆, LaLuO₃ and a bismuth borate.", "electronic_dielectric_constant": 2.33, "static_dielectric_constant": 5.11, "mean_born_charges_e": {"Al": 2.72, "O": -1.64, "P": 3.57, "Si": 3.19}}, "run_times": ["r²SCAN+rVV10 relaxation, perturbation theory with a field and Allen–Feldman sums in our DFT code (103 atoms): 412 s on 16 vCPUs (AMD EPYC)."]}